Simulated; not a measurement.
{"formula": "CaRhCuSi2", "space_group": "I-4m2", "property": "plasma frequency and Fermi velocity", "method": {"name": "r²SCAN", "program": "The DFT code and BoltzTraP2 26.3.1", "known_error": "In our tests on 28 metals, its plasma frequencies missed the measured ones by 13% in the median and were mostly too high, most of all in the magnets Fe and FeSn, at 1.7 and 2.6 times the measured."}, "notes": ["BoltzTraP2 interpolated the bands from 264 irreducible k-points. The sums over the Fermi surface are at 300 K, without spin–orbit coupling. The plasma frequency is Drude's, unscreened. All electrons are taken to have one mean free path λ, which isn't calculated. Correlations that make electrons heavier are left out."], "values": {"plasma_frequency_eV": 5.0, "rms_fermi_velocity_1e5_m_per_s": 5.66, "resistivity_times_mean_free_path_1e-16_ohm_m2": 12.1, "lowest_plasma_frequency_eV": 4.95, "highest_plasma_frequency_eV": 5.1, "resistivity_times_mean_free_path_along_best_axis_1e-16_ohm_m2": 12.0, "resistivity_times_mean_free_path_along_worst_axis_1e-16_ohm_m2": 12.2}, "structure": {"cell": {"a": 4.057, "c": 9.932}, "sites": [["Ca", "2a", 0, 0, 0], ["Rh", "2c", 0, 0.5, 0.25], ["Cu", "2d", 0, 0.5, 0.75], ["Si", "4e", 0, 0, 0.3769]], "relaxed_in": "r²SCAN", "starting_structure": "a calculated one from the Alexandria database"}, "ground_state": {"method": "r²SCAN", "program": "dft", "energy_above_hull_meV_per_atom": 68, "magnetic_order": "none"}, "notes_on_the_results": {"notes": ["The plasma frequency is 4.95 eV in the ab plane and 5.10 along c, with a root mean square of 5.00. On their own k-mesh, these sums have 0.49 states per eV and atom at the Fermi level.", "The resistivity times λ is 12.0 × 10⁻¹⁶ Ω m² in the ab plane and 12.2 along c, with a harmonic mean of 12.1."]}, "run_times": {"this_property": ["r²SCAN single point with band energies, 3 runs (5 atoms, 512 k-points): from 12 s (bands at 89 k-points) to 54 s (bands at 320 k-points) on 4 vCPUs, summing to 85 s.", "BoltzTraP2, band interpolation and Boltzmann transport, 2 runs (5 atoms, 4 bands): 7 s (89 irreducible k-points) and 8 s (264 irreducible k-points) on 4 vCPUs (AMD EPYC).", "Together these used 6.7 vCPU-minutes."]}}